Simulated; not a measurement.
{"formula": "LiAlMo2O8", "space_group": "P-1", "property": "Seebeck coefficient against doping and temperature", "of": {"carriers": "electrons"}, "method": {"name": "Boltzmann equation at a constant relaxation time, on r²SCAN's bands with spin–orbit coupling", "program": "The DFT code and BoltzTraP2 26.3.1", "known_error": "In our only tests with gaps over 1 eV in r²SCAN, on three oxides and TiCoSb, whose gaps reach 2.2 eV, it fell short of all 14 measured coefficients, typically by a third."}, "notes": ["BoltzTraP2 interpolated the bands from 110 k-points that symmetry leaves distinct, and misses further points near the edges by about 5 meV.", "Each mass is that of one parabolic band with as many electrons and the same conductivity or Seebeck coefficient.", "The values without an axis are for grains of all orientations side by side. In so low a symmetry the axes are the conductivity's principal ones, which are found anew at each doping and temperature.", "While one sign of carrier conducts, the coefficient depends on how the relaxation time changes with energy, and not on its length. The second set of values has scattering in proportion to the density of states, which in doped crystals missed measurements by more, nearly always falling short, and sometimes had the wrong sign.", "Doping only moves the Fermi level in the static crystal's bands, which is crude at 10²¹ per cm³. Phonon drag and polarons are left out, and whether the crystal can be so doped or so heated isn't calculated.", "The remaining notes are on the crystal's structure and ground state.", "In a wide-gap oxide of Ti, V, Nb, Ta, Mo or W, the gap in r²SCAN is typically 0 to 15% below the measured edge of absorption, by our tests."], "caution": "Some of these results are doubtful; see the notes after them.", "values": {"net_doping_per_cm3": [1e+18, 1e+19, 1e+20, 1e+21], "seebeck_coefficient_microvolt_per_K": {"300 K": [-737, -538, -340, -144], "600 K": [-800, -602, -404, -207], "900 K": [-841, -643, -444, -248]}, "seebeck_coefficient_with_scattering_by_density_of_states_microvolt_per_K": {"300 K": [-694, -496, -299, -113], "600 K": [-780, -581, -383, -191], "900 K": [-827, -628, -430, -235]}, "seebeck_coefficient_by_axis_microvolt_per_K": {"best conducting": {"300 K": [-737, -538, -340, -143], "600 K": [-795, -596, -398, -201], "900 K": [-832, -633, -435, -238]}, "second": {"300 K": [-734, -535, -337, -138], "600 K": [-790, -592, -393, -194], "900 K": [-827, -629, -430, -233]}, "third": {"300 K": [-750, -552, -356, -180], "600 K": [-857, -658, -461, -269], "900 K": [-904, -706, -508, -312]}}, "conductivity_over_relaxation_time_1e18_per_ohm_m_s": {"300 K": [0.0028, 0.028, 0.28, 2.3], "600 K": [0.0016, 0.016, 0.16, 1.5], "900 K": [0.0012, 0.012, 0.12, 1.1]}, "conductivity_over_relaxation_time_by_axis_1e18_per_ohm_m_s": {"best conducting": {"300 K": [0.0049, 0.049, 0.48, 4.1], "600 K": [0.0028, 0.028, 0.28, 2.5], "900 K": [0.002, 0.02, 0.2, 1.9]}, "second": {"300 K": [0.0028, 0.028, 0.28, 2.3], "600 K": [0.0016, 0.016, 0.15, 1.4], "900 K": [0.0011, 0.011, 0.11, 1.0]}, "third": {"300 K": [0.00069, 0.0069, 0.067, 0.56], "600 K": [0.00054, 0.0054, 0.054, 0.52], "900 K": [0.00054, 0.0054, 0.054, 0.54]}}, "fermi_level_above_the_conduction_band_bottom_eV": {"300 K": [-0.17, -0.11, -0.05, 0.02], "600 K": [-0.4, -0.28, -0.16, -0.03], "900 K": [-0.64, -0.46, -0.28, -0.09]}, "conductivity_mass_in_electron_masses": {"300 K": [10, 10, 10, 12], "600 K": [17, 17, 17, 19], "900 K": [23, 23, 23, 25]}, "seebeck_mass_in_electron_masses": {"300 K": [6.6, 6.6, 6.5, 5.8], "600 K": [5.4, 5.4, 5.3, 5.1], "900 K": [4.9, 4.9, 4.9, 4.8]}, "highest_power_factor_over_relaxation_time_1e10_W_per_m_K2_s": {"300 K": 5.3, "600 K": 6.3, "900 K": 7.0}, "doping_at_that_power_factor_per_cm3": {"300 K": 6e+20, "600 K": 1e+21, "900 K": 1e+21}, "seebeck_coefficient_at_that_power_factor_microvolt_per_K": {"300 K": -190, "600 K": -207, "900 K": -248}, "gap_of_these_bands_eV": 4.06}, "structure": {"cell": {"a": 6.626, "b": 7.024, "c": 7.184, "alpha": 90.93, "beta": 110.7, "gamma": 105.29}, "sites": [["Li", "2i", 0.2311, 0.0535, 0.2438], ["Al", "2i", 0.4089, 0.5995, 0.8243], ["Mo", "2i", 0.1776, 0.5322, 0.2855], ["Mo", "2i", 0.3328, 0.0771, 0.7893], ["O", "2i", 0.0912, 0.9854, 0.8361], ["O", "2i", 0.1202, 0.5536, 0.8433], ["O", "2i", 0.2514, 0.5396, 0.5477], ["O", "2i", 0.2498, 0.0762, 0.5356], ["O", "2i", 0.281, 0.774, 0.24], ["O", "2i", 0.3136, 0.3681, 0.2207], ["O", "2i", 0.4241, 0.3467, 0.8905], ["O", "2i", 0.4752, 0.8762, 0.8458]], "relaxed_in": "r²SCAN", "starting_structure": "a measured one from the Crystallography Open Database"}, "ground_state": {"method": "r²SCAN", "program": "dft", "energy_above_hull_meV_per_atom": 0, "magnetic_order": "none"}, "notes_on_the_results": {"notes": ["The electrons are so heavy that they may hop rather than move in bands, which the calculation assumes.", "The bands have a gap of 4.06 eV, against a gap of 4.06 eV without spin–orbit coupling.", "Within 0.3 eV of their bottom, the conduction bands have minima at the zone-boundary point k = (0.5, 0, 0) (one valley), at the zone-boundary point k = (0, 0, 0.5) (one valley, 0.10 eV higher) and at a point near k = (0.42, 0.42, −0.43) (2 valleys, 0.22 eV higher). Here k is in the reciprocal axes of the conventional cell. Valleys with a barrier of under 15 meV between them count as one.", "The highest power factor is sought among the dopings of 10¹⁷ to 10²¹ per cm³ that give the coefficient the carriers' own sign, and leave the Fermi level within 0.5 eV of the gap. At 600 and 900 K it is still rising at one of those limits."]}, "run_times": {"this_property": ["r²SCAN+SOC single point with band energies, 2 runs (24 atoms, 36 k-points): 32 s (bands at 74 k-points) and 45 s (bands at 76 k-points) on 16 vCPUs (AMD EPYC).", "BoltzTraP2, band interpolation and Boltzmann transport (24 atoms, 25 bands, 110 irreducible k-points): 6 s on 4 vCPUs (AMD EPYC).", "BoltzTraP2, band interpolation and search for valleys (24 atoms, 25 bands, 110 irreducible k-points): 2 s on 4 vCPUs (AMD EPYC).", "Together these used 21 vCPU-minutes."]}}